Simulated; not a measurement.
{"formula": "CuC5N2H5I", "space_group": "P-1", "property": "band gap", "method": {"name": "HSE06, without phonons or spin–orbit coupling, but for the values that name the coupling", "program": "dft", "known_error": "In our tests on 80 compounds of Cu or Ag, HSE06 missed the measured gap by 0.35 eV on average, and was usually too narrow."}, "notes": ["The change that spin–orbit coupling makes to the gap is from HSE06 made self-consistent with it.", "The remaining notes are on the crystal's structure and ground state.", "r²SCAN binds monovalent Cu in halides too weakly against divalent Cu and the metal, by 0.3 to 0.5 eV for each Cu atom in our tests against measurement. So it makes the real CuCl, CuBr and CuI unstable, and halides with less Cu too stable."], "structure": {"cell": {"a": 4.14, "b": 7.679, "c": 10.501, "alpha": 88.56, "beta": 87.9, "gamma": 79.14}, "sites": [["Cu", "2i", 0.1881, 0.3786, 0.0613], ["C", "2i", 0.1332, 0.5621, 0.6574], ["C", "2i", 0.133, 0.2782, 0.3353], ["C", "2i", 0.3871, 0.0118, 0.6752], ["C", "2i", 0.455, 0.0465, 0.4393], ["C", "2i", 0.4823, 0.912, 0.783], ["N", "2i", 0.2139, 0.19, 0.4434], ["N", "2i", 0.2814, 0.2345, 0.2202], ["H", "2i", 0.0286, 0.4452, 0.6376], ["H", "2i", 0.1956, 0.1287, 0.6798], ["H", "2i", 0.2609, 0.5363, 0.7469], ["H", "2i", 0.3054, 0.5787, 0.579], ["H", "2i", 0.3652, 0.9472, 0.8752], ["I", "2i", 0.2355, 0.7144, 0.0854]], "relaxed_in": "r²SCAN+rVV10", "starting_structure": "a measured one from the Crystallography Open Database"}, "values": {"band_gap_eV": 1.61, "gap_type": "direct", "valence_top_at": "Γ", "conduction_bottom_at": "Γ", "least_direct_gap_eV": 1.61, "band_gap_with_spin_orbit_eV": 1.5, "least_direct_gap_with_spin_orbit_eV": 1.5}, "ground_state": {"method": "r²SCAN+rVV10", "program": "dft", "energy_above_hull_meV_per_atom": 195, "band_gap_eV": 0.74, "band_gap_with_spin_orbit_eV": 0.68, "magnetic_order": "none"}, "run_times": {"this_property": ["HSE06 single point with band energies (28 atoms, 48 k-points, bands at 4 k-points): 33 s on 32 vCPUs (AMD EPYC).", "HSE06 single point (28 atoms, 16 k-points): 13 s on 16 vCPUs (AMD EPYC).", "HSE06+SOC single point (28 atoms, 16 k-points): 1.7 min on 16 vCPUs (AMD EPYC).", "Together these used 48 vCPU-minutes."]}}